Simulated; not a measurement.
{"fragment": "Al(N(CH3)2)2", "formula": "AlC4H12N2", "face": "NiAl(100)", "about": "Part of a network of reactions for the thermal atomic layer deposition of NiAl on itself. The slab was cut from the crystal at rev-vdW-DF2's lattice (a = 2.881 Å), and is 8.6 Å thick, with its lowest 57% of atoms held and Al outermost. In rev-vdW-DF2 its surface energy is 26% above that of the lowest face that was tried, (110), at chemical potentials midway between those of the film's equilibria with its two neighbouring solids. In rev-vdW-DF2's tests of this slab with Cl, CO and an adatom, a finer k-mesh than the energies' moved an energy of adsorption by up to 0.02 eV (1.4%), a wider cell (where the site was the same) by 0.007 eV (0.4%), and more held layers by 0.03 eV (1.9%), where the percentages are of those energies' mean size.", "method": "Plane-wave PAW DFT. rev-vdW-DF2 made the structures and vibrations, from starts that learned potentials proposed, and r²SCAN+rVV10, optB88-vdW and RPBE are single points on those structures. optB88-vdW is close kin to rev-vdW-DF2, so their agreement shows little, and RPBE has no dispersion, so it binds large fragments too weakly. A star marks what is adsorbed. Each fragment is alone in its cell on a clean face, where a film that grows is crowded and rough. Energies are electronic, with no zero-point energy unless they say so. The slab is Al48Ni36, with its lowest 48 atoms held, in a cell of 1.00 nm² by 27.5 Å, with a dipole correction. Its k-mesh is 2×2 shifted for structures and 3×3 shifted for energies, which are extrapolated from a Gaussian smearing of 0.2 eV. Each energy had a search for lower electronic states. rev-vdW-DF2's also tested for a magnet, and the other methods have spin only where it found one. Free molecules and solids were relaxed in rev-vdW-DF2 too, in cells and meshes of their own, and each method has one cutoff for them and the slab. Atoms count as bonded within 1.22 times the sum of their covalent radii plus 0.1 Å, and hollows of different stacking aren't told apart. Wavenumbers are with the slab held still, so by the reduced mass the stretch of a bond to one of its atoms is too low, by up to about half where that atom is much the lighter.", "search": "The learned potential PET-MAD relaxed 112 starts, which were made by docking it at random sites. It then tried 96 changes to the lowest. Another learned potential relaxed 144 more starts. DFT relaxed 3 of the proposed structures.", "known_errors": ["Against 9 binding energies of H, O and small molecules on Ru, Rh and Ir, derived from measurements, the mean absolute error was 0.33 eV (29% of the mean size) in rev-vdW-DF2, 0.49 (43%) in r²SCAN+rVV10, 0.33 (29%) in optB88-vdW and 0.29 (25%) in RPBE. In rev-vdW-DF2, all of them were too strong. RPBE's error is mostly that of NH₃ and two alkanes, which it binds too weakly or not at all. In rev-vdW-DF2, 7 differences between them of over 0.2 eV (0.61 on average) were 25% off, and 100% had the right sign. So rev-vdW-DF2 missed our pass mark (0.2 eV and 25%, with differences under 50% off and 85% right in sign). Trends between faces are barely tested. No measured case had a halogen, a precursor or a large ligand, or was on Mo or a compound.", "In all 26 whole reactions that were checked against tabulated enthalpies (of metal halides, carbonyls and RuO₄), all four methods put the way from the gaseous precursor to the film too far uphill, by a mean 1.6 to 1.9 eV a molecule (47% to 57% of the mean size). Their spread doesn't show this error, and how it's shared among the steps is unknown.", "A random 75 early fragments were searched again, about three times as hard and from another seed. In rev-vdW-DF2 that found a state over 0.1 eV lower (3% of a mean formation energy) in 6 of them, by at most 0.8 eV. The larger ones among them had had about 50 to 65 starts on PET-MAD, where later ones have 112."], "first_starts_that_became_something_else_on_PET-MAD": {"Al(N(CH3)2)* + N(CH3)2*": 2}, "formation_energy_eV": {"reaction": "Al(solid) + 4 CH4(g) + 2 NH3(g) → Al(N(CH3)2)2* + 5 H2(g)", "rev-vdW-DF2": 0.81, "r²SCAN+rVV10": 1.15, "optB88-vdW": 0.56, "RPBE": 3.01, "range": "2.45 eV, 177% of their mean size (0.59 eV without RPBE)", "signs": "agree"}, "in_rev-vdW-DF2": {"bonded": "Al to 4 Al and 1 Ni; N to 1 Al (×2)", "bonds_to_the_slab_Å": {"Al1–Ni(s)": [2.6], "Al1–Al(s)": [2.62, 2.63, 2.66, 2.66], "N6–Al(s)": [2.09], "N15–Al(s)": [2.09]}, "own_bonds_Å": {"Al1–N6": 1.94, "C2–N6": 1.48, "N6–C7": 1.48, "Al1–N15": 1.94, "C11–N15": 1.48, "N15–C16": 1.48}, "bader_charge_e": "not given, as its basins were doubtful", "work_function_eV": {"clean": 4.22, "with_it": 3.22}, "d_band_centre_of_the_bonded_atoms_when_clean_eV": -1.98, "largest_move_of_a_slab_atom_Å": 0.32, "wavenumbers_cm-1": "86 96 121 126 135 162 194 201 202 251 251 255 273 276 291 352 356 408 428 496 568 889 890 1006 1007 1075 1076 1090 1091 1132 1133 1200 1201 1376 1377 1403 1404 1412 1412 1430 1431 1432 1433 1446 1449 2885 2886 2889 2891 2941 2942 2944 2944 2995 2996 2998 2999", "poses_and_their_eV_above_it_on_the_structures_mesh": [["Al to 4 Al and 1 Ni; N to 1 Al (×2)", 0.0], ["Al to 4 Al; N to 1 Al", 0.34]], "structure_Å": "Al1 0.00 0.00 1.55; C2 2.05 1.62 2.91; H3 1.69 1.53 3.95; H4 3.13 1.85 2.93; H5 1.52 2.45 2.42; N6 1.81 0.35 2.17; C7 2.50 -0.73 2.91; H8 3.59 -0.54 2.94; H9 2.33 -1.70 2.42; H10 2.13 -0.78 3.95; C11 -2.03 -1.64 2.91; H12 -1.67 -1.55 3.95; H13 -3.11 -1.88 2.93; H14 -1.50 -2.47 2.42; N15 -1.80 -0.37 2.17; C16 -2.51 0.70 2.91; H17 -3.60 0.50 2.94; H18 -2.34 1.67 2.43; H19 -2.14 0.75 3.95; Ni(s) 0.00 0.00 -1.04; Al(s) 2.20 0.43 0.12; Al(s) -2.19 -0.45 0.12; Al(s) 0.43 -2.15 0.10; Al(s) -0.43 2.14 0.10"}, "run_times": ["a search for a fragment's poses with the learned potential PET-MAD (103 atoms): 573 s on 16 vCPUs (AMD EPYC).", "relaxations with a learned potential, and not DFT (103 atoms): 23 s on one shared H100.", "rev-vdW-DF2 relaxation of a slab, 4 runs (84 to 103 atoms): 53 to 646 s each on 16 vCPUs (Intel Xeon).", "rev-vdW-DF2 single point on a slab, with a search for lower electronic states, 3 runs (84 to 103 atoms): 37 to 256 s each on 16 vCPUs (AMD EPYC, Intel Xeon).", "r²SCAN+rVV10 single point on a slab, with a search for lower electronic states, 2 runs (84 to 103 atoms): 130 to 400 s each on 16 vCPUs (AMD EPYC, Intel Xeon).", "optB88-vdW single point on a slab, with a search for lower electronic states, 2 runs (84 to 103 atoms): 73 to 94 s each on 16 vCPUs (Intel Xeon).", "RPBE single point on a slab, with a search for lower electronic states, 2 runs (84 to 103 atoms): 44 to 73 s each on 16 vCPUs (Intel Xeon).", "rev-vdW-DF2 force constants of an adsorbate by finite differences in the DFT code, 4 runs (103 atoms): 335 to 644 s each on 16 vCPUs (AMD EPYC, Intel Xeon)."]}